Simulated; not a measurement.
{"conductor": "TiSi2 (C54)", "space_group": "Fddd", "boundary": "(131) twin boundary", "disorientation_deg": 67, "guest": "S in place of Ti", "series": ["The resistance that guests add to the (131) twin boundary of TiSi2 (C54)", "The resistance that S adds to conductors' grain boundaries"], "method": "Landauer transmission at zero bias between two semi-infinite perfect crystals, from plane-wave PAW DFT in our DFT code, in r²SCAN, PBEsol and LAK (the meta-GGA of Lebeda, Aschebrock and Kümmel), all on one structure. The junction's potential comes from a slab of 132 atoms, with about 15 Å or more of each crystal, k-points that span 38 Å or more, a Gaussian smearing of 0.1 eV and no search for lower electronic states. Each crystal's potential comes from a bulk run of its own. The plane waves fade out smoothly around 360 eV in r²SCAN, 330 eV in PBEsol and 570 eV in LAK. The conductance per area, G, is averaged over the electrons' energies at 300 K, with the atoms at rest, and is summed over 766 inequivalent k-points in r²SCAN, which the program refined. With G₁ and G₂ the perfect crystals' ballistic conductances, the specific resistance is 1/G − (1/G₁ + 1/G₂)/2, a formula that takes the arriving electrons' directions to be randomised. 1 fΩ m² is 10⁻¹⁵ Ω m². Those sizes and methods are of the cell with 2.74 guests per nm². The clean boundary has the same cutoffs, in its own repeat.", "structure_found_by": "The clean boundary is flat, ordered and at 0 K. 1,175 trials on interatomic potentials, ranked by the learned potential PET-MAD, proposed its forms, at the crystal's own composition. r²SCAN relaxed the best in a periodic bicrystal, whose boundaries are about 14 Å apart, and this is the lowest that ended soundly, or the simplest that ties with it. It was then set between two perfect crystals at r²SCAN's lattice, which were held at the offset of that bicrystal's grains, and r²SCAN relaxed the 21 Å between them again, in a slab with about 7 Å or more of each. At 1.37 guests per nm², a learned potential proposed the guest's sites, r²SCAN relaxed 12 of them, and the lowest sound one was taken. Each denser cell starts from that site in a smaller repeat, with no new search, so it needn't be the lowest form at its coverage, and whether it would form wasn't calculated. Every cell was relaxed as a bicrystal with guests at one of its two boundaries, whose grains could part and slide, and then between perfect crystals as the clean one was. The guests are an ordered array, and not a random one. The dilute guest had no moment over 0.1 μB, so no cell has spin.", "tests": "On 15 ordered grain boundaries in 11 conductors, 25 Å of each crystal in the slab changed the resistance by at most 0.5%. Relaxing a region about 10 Å thicker around each of those boundaries changed its resistance by at most 2%. As a second code, SIESTA with TBtrans repeated 200 of our smaller ordered boundaries in PBEsol, on the same structures and by the same formula. Of those, 95 had a guest, and 183 were drawn at random. It gave no result on 2 more. Our DFT code's whole resistance differed from SIESTA's by a median 1.3%, and by at most 20%. In seven null tests, in which the guest was the host's own atom in a shaken supercell, the resistance came within 1.5% of the clean boundary's, and our margin for a real change is twice that. Without the refined run, what the guests add in the main method moved by a median 0.2% of the clean boundary's resistance, and by at most 3%, in 51 cells of 19 cases. A null test at copper's coherent twin was then 3.6% off, so without that run the margin is 7% at a boundary that reflects under a tenth.", "lab_check": "We found no usable measurement of what a known amount of an impurity adds to a boundary's resistance. On elemental metals' clean boundaries this method missed its lab check, as in earlier studies, since real polycrystals resisted up to several times as much.", "doubts": ["Some of these results are doubtful; see the notes after them."], "the_dilute_site": {"about": "In r²SCAN, at a fixed length and at 0 K. The resistances are those of the stated coverages.", "sort": "in place of Ti", "distance_from_the_boundary's_plane_A": 0.68}, "by_coverage": [{"guests_per_nm2": 1.37, "guests'_spacing_along_their_rows_and_between_those_A": [8.3, 8.8], "doubts": ["Some of these results are doubtful; see the notes after them."], "results": {"r²SCAN": {"specific_resistance_fOhm_m2": 1.89, "conductance_per_fOhm_m2": 0.2864, "perfect_crystal's_ballistic_conductance_per_fOhm_m2": 0.624, "percent_of_channels_reflected": 54.1, "program's_estimate_of_the_k_sum's_error_in_the_conductance_percent": 0.7}, "PBEsol": {"specific_resistance_fOhm_m2": 1.88, "conductance_per_fOhm_m2": 0.2868, "perfect_crystal's_ballistic_conductance_per_fOhm_m2": 0.623, "percent_of_channels_reflected": 54.0, "program's_estimate_of_the_k_sum's_error_in_the_conductance_percent": 0.7}, "LAK": {"specific_resistance_fOhm_m2": 1.85, "conductance_per_fOhm_m2": 0.2904, "perfect_crystal's_ballistic_conductance_per_fOhm_m2": 0.628, "percent_of_channels_reflected": 53.8, "program's_estimate_of_the_k_sum's_error_in_the_conductance_percent": 0.7}}, "clean_boundary's_specific_resistance_fOhm_m2": {"r²SCAN": 1.94, "PBEsol": 1.92, "LAK": 1.91}, "added_resistance_fOhm_m2": {"r²SCAN": -0.05, "PBEsol": -0.04, "LAK": -0.06}, "added_as_percent_of_the_clean": {"r²SCAN": -3, "PBEsol": -2, "LAK": -3}, "agreement": "The change is within our margin of 3% in some of the methods.", "in_r²SCAN": {"guest's_neighbours_within_1.25_times_its_shortest_bonds_A": {"Ti": [2.37, 2.43], "Si": [2.39, 2.51, 2.56, 2.66, 2.71, 2.95]}, "widening_over_the_clean_boundary_A": 0.04, "grains'_slide_from_the_start_A": 0.05, "largest_change_in_a_distance_under_3.5_A_from_the_start_A": 0.04, "guest's_Bader_charge_e": -1.17}, "notes_on_the_results": {"doubts": ["In r²SCAN and PBEsol and LAK this cell or the clean one lacks the second, refined self-consistent run, so their difference is less sure."]}}, {"guests_per_nm2": 2.74, "guests'_spacing_along_their_rows_and_between_those_A": [4.9, 7.5], "doubts": ["Some of these results are doubtful; see the notes after them."], "results": {"r²SCAN": {"specific_resistance_fOhm_m2": 2.11, "conductance_per_fOhm_m2": 0.2693, "perfect_crystal's_ballistic_conductance_per_fOhm_m2": 0.624, "percent_of_channels_reflected": 56.8, "program's_estimate_of_the_k_sum's_error_in_the_conductance_percent": 0.7}, "PBEsol": {"specific_resistance_fOhm_m2": 2.08, "conductance_per_fOhm_m2": 0.2713, "perfect_crystal's_ballistic_conductance_per_fOhm_m2": 0.623, "percent_of_channels_reflected": 56.4, "program's_estimate_of_the_k_sum's_error_in_the_conductance_percent": 0.7}, "LAK": {"specific_resistance_fOhm_m2": 2.07, "conductance_per_fOhm_m2": 0.2729, "perfect_crystal's_ballistic_conductance_per_fOhm_m2": 0.628, "percent_of_channels_reflected": 56.6, "program's_estimate_of_the_k_sum's_error_in_the_conductance_percent": 0.7}}, "clean_boundary's_specific_resistance_fOhm_m2": {"r²SCAN": 1.94, "PBEsol": 1.92, "LAK": 1.91}, "added_resistance_fOhm_m2": {"r²SCAN": 0.17, "PBEsol": 0.16, "LAK": 0.16}, "added_as_percent_of_the_clean": {"r²SCAN": 9, "PBEsol": 8, "LAK": 9}, "agreement": "All 3 methods with a value have it raise the resistance, by 8% to 9%.", "in_r²SCAN": {"guest's_neighbours_within_1.25_times_its_shortest_bonds_A": {"Si": [2.35, 2.64, 2.67, 2.74, 2.76, 2.85], "Ti": [2.38, 2.43]}, "widening_over_the_clean_boundary_A": 0.12, "grains'_slide_from_the_start_A": 0.29, "largest_change_in_a_distance_under_3.5_A_from_the_start_A": 0.69, "guest's_Bader_charge_e": -1.17}, "notes_on_the_results": {"doubts": ["From its start at the searched site the grains slid by 0.3 Å, and neighbours' distances changed by up to 0.7 Å. So the boundary has changed its form, and the added resistance includes that.", "In r²SCAN and PBEsol and LAK this cell or the clean one lacks the second, refined self-consistent run, so their difference is less sure."]}}], "the_boundary": {"about": "In r²SCAN, for the clean boundary in the periodic bicrystal. A bond joins unlike atoms within 3.47 Å. An atom is disturbed if its neighbours lie, as a root mean square, over a tenth of the shortest bond from their places in either grain.", "lattice_constants_A": [4.779, 8.228, 8.521], "energy_J_m2": 0.543, "excess_volume_A3_per_A2": -0.03, "repeat's_area_A2": 36.6, "the_boundary's_plane_is": "no mirror or glide plane", "disturbed_atoms_per_nm2": 32.8, "net_bonds_missing_per_nm2": 2.7, "shortest_distances_A": {"bicrystal": {"Si–Si": 2.42, "Si–Ti": 2.49, "Ti–Ti": 3.11}, "bulk": {"Si–Si": 2.52, "Si–Ti": 2.55, "Ti–Ti": 3.19}}}, "structure_at_2.74_guests_per_nm2": {"guest's_place_among_the_atoms_between_counted_from_0": 31, "repeat_in_the_plane_A": [[4.885, 0.0, 0.0], [1.3787, 7.4844, 0.0]], "lower_crystal": {"fills_the_heights_below_A": 2.989, "vectors_A": [[-4.885, 0.0, 0.0], [-1.3787, -7.4844, 0.0], [-2.5475, -3.482, 2.2912]], "atoms_A": [["Ti", 2.509, 3.404, 12.44], ["Ti", 3.783, 4.015, 9.576], ["Si", 5.057, 3.89, 5.595], ["Si", 5.057, 5.36, 7.829], ["Si", 3.783, 2.488, 7.256], ["Si", 3.783, 5.541, 11.895]]}, "atoms_between_A": [["Si", 3.887, 4.84, 3.25], ["Ti", 5.058, 2.367, 3.277], ["Si", 2.719, 7.372, 3.31], ["Si", 1.445, 5.975, 4.968], ["Ti", 2.614, 3.495, 4.998], ["Si", 3.782, 1.021, 5.026], ["Si", 1.337, 1.356, 5.532], ["Ti", 3.886, 6.366, 5.563], ["Si", 5.058, 3.887, 5.589], ["Si", 3.784, 2.496, 7.246], ["Ti", 0.073, 0.018, 7.3], ["Si", 2.614, 5.018, 7.309], ["Si", 5.056, 5.368, 7.822], ["Ti", 1.338, 2.882, 7.86], ["Si", 2.517, 0.416, 7.878], ["Si", 2.632, 6.506, 9.54], ["Ti", 3.794, 4.016, 9.572], ["Si", 4.93, 1.55, 9.609], ["Si", 2.474, 1.88, 10.09], ["Si", 1.355, 4.416, 10.112], ["Ti", 5.064, 6.884, 10.157], ["Si", 4.961, 3.07, 11.768], ["Ti", 1.242, 0.547, 11.938], ["Si", 3.805, 5.592, 11.966], ["Si", 1.387, 5.804, 12.225], ["Si", 3.671, 1.015, 12.289], ["Ti", 2.493, 3.426, 12.54], ["Ti", 5.068, 4.591, 14.179], ["Si", 3.858, 7.159, 14.206], ["Si", 1.061, 1.967, 14.308], ["Si", 1.333, 7.172, 14.371], ["S", 3.708, 2.666, 14.5], ["Si", 2.599, 5.072, 14.79], ["Ti", 1.367, 0.447, 16.483], ["Si", 5.256, 2.864, 16.623], ["Si", 3.998, 5.488, 16.648], ["Ti", 1.534, 5.048, 17.126], ["Si", 3.841, 0.069, 17.131], ["Si", 2.713, 2.561, 17.167], ["Si", 0.26, 1.417, 18.806], ["Ti", 3.981, 3.903, 18.821], ["Si", 2.788, 6.396, 18.883], ["Si", 5.238, 6.07, 19.361], ["Ti", 2.709, 1.03, 19.416], ["Si", 1.54, 3.497, 19.435], ["Si", 2.809, 4.912, 21.093], ["Ti", 1.635, 7.383, 21.138], ["Si", 3.976, 2.378, 21.165], ["Si", 1.533, 2.04, 21.671], ["Ti", 5.252, 4.518, 21.686], ["Si", 4.078, 6.994, 21.736], ["Si", 3.975, 0.909, 23.387], ["Ti", 2.808, 3.387, 23.417], ["Si", 1.639, 5.858, 23.442]], "upper_crystal": {"fills_the_heights_above_A": 23.709, "vectors_A": [[4.885, 0.0, 0.0], [1.3787, 7.4844, 0.0], [2.5475, 3.482, 2.2912]], "atoms_A": [["Ti", 4.08, 3.993, 26.287], ["Ti", 2.807, 3.382, 23.423], ["Si", 1.533, 3.507, 19.442], ["Si", 1.533, 2.037, 21.676], ["Si", 2.807, 4.909, 21.103], ["Si", 2.807, 1.856, 25.742]]}}, "notes_on_the_results": {"doubts": ["Its lowest form touches its own image in this narrow cell, or nearly. "]}, "run_times": ["r²SCAN relaxation between two leads, in our DFT code (90 atoms): 16 s on one H200.", "r²SCAN relaxation of a bicrystal and its third vector, in our DFT code, 2 runs (144 atoms): 285 to 300 s each on 32 vCPUs (AMD EPYC 9755, Intel Xeon).", "r²SCAN relaxation between two leads, in our DFT code, 2 runs (90 to 180 atoms): 177 to 213 s each on 32 vCPUs (AMD EPYC, AMD EPYC 9755).", "r²SCAN transmission in our DFT code, 3 runs (132 to 264 atoms): 889 to 4,654 s each on 32 vCPUs (AMD EPYC, AMD EPYC 9755, Intel Xeon).", "PBEsol transmission in our DFT code, 3 runs (132 to 264 atoms): 740 to 3,450 s each on 32 vCPUs (AMD EPYC, AMD EPYC 9755).", "LAK transmission in our DFT code, 3 runs (132 to 264 atoms): 2,458 to 7,113 s each on 32 vCPUs (AMD EPYC 9755, Intel Xeon).", "r²SCAN relaxation of a bicrystal and its third vector, in our DFT code, 2 runs (72 atoms): 63 to 118 s each on 16 vCPUs (AMD EPYC 9R45, Intel Xeon Platinum 8375C)."]}